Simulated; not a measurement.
{"formula": "Cu2CdSiTeS3", "space_group": "Cm", "property": "Seebeck coefficient against doping and temperature", "of": {"carriers": "electrons"}, "method": {"name": "Boltzmann equation at a constant relaxation time, on HSE06's bands with spin–orbit coupling, as our own script fitted them to its levels and r²SCAN's", "program": "The DFT code and BoltzTraP2 26.3.1", "known_error": "In our only tests with gaps over 1 eV in r²SCAN, on three oxides and TiCoSb, whose gaps reach 2.2 eV, it fell short of all 14 measured coefficients, typically by a third."}, "notes": ["BoltzTraP2 interpolated the bands from 524 k-points that symmetry leaves distinct, and misses further points near the edges by about 1 meV.", "Each mass is that of one parabolic band with as many electrons and the same conductivity or Seebeck coefficient.", "The values without an axis are for grains of all orientations side by side. In so low a symmetry the axes are the conductivity's principal ones, which are found anew at each doping and temperature.", "While one sign of carrier conducts, the coefficient depends on how the relaxation time changes with energy, and not on its length. The second set of values has scattering in proportion to the density of states, which in doped crystals missed measurements by more, nearly always falling short, and sometimes had the wrong sign.", "Doping only moves the Fermi level in the static crystal's bands, which is crude at 10²¹ per cm³. Phonon drag and polarons are left out, and whether the crystal can be so doped or so heated isn't calculated.", "The remaining notes are on the crystal's structure and ground state.", "r²SCAN puts Cu's and Ag's filled d levels too high, so such a compound's gap is typically 0.6 to 1.1 eV too narrow, and can close."], "caution": "Some of these results are doubtful; see the notes after them.", "values": {"net_doping_per_cm3": [1e+18, 1e+19, 1e+20, 1e+21], "seebeck_coefficient_microvolt_per_K": {"300 K": [-294, -126, -42, null], "600 K": [-395, -209, -88, null], "900 K": [-465, -274, -132, null]}, "seebeck_coefficient_with_scattering_by_density_of_states_microvolt_per_K": {"300 K": [-238, -81, 4, null], "600 K": [-330, -148, -16, null], "900 K": [-385, -195, -41, null]}, "seebeck_coefficient_by_axis_microvolt_per_K": {"best conducting": {"300 K": [-299, -130, -48, null], "600 K": [-403, -218, -99, null], "900 K": [-479, -288, -147, null]}, "second": {"300 K": [-291, -124, -39, null], "600 K": [-392, -207, -82, null], "900 K": [-459, -268, -122, null]}, "third": {"300 K": [-291, -121, -36, null], "600 K": [-386, -200, -76, null], "900 K": [-450, -259, -115, null]}}, "conductivity_over_relaxation_time_1e18_per_ohm_m_s": {"300 K": [0.12, 1.2, 9.4, null], "600 K": [0.11, 1.1, 9.1, null], "900 K": [0.1, 1.0, 8.7, null]}, "conductivity_over_relaxation_time_by_axis_1e18_per_ohm_m_s": {"best conducting": {"300 K": [0.14, 1.4, 12, null], "600 K": [0.13, 1.3, 12, null], "900 K": [0.13, 1.3, 12, null]}, "second": {"300 K": [0.12, 1.1, 8.9, null], "600 K": [0.11, 1.1, 8.5, null], "900 K": [0.099, 0.96, 7.9, null]}, "third": {"300 K": [0.11, 0.99, 6.9, null], "600 K": [0.095, 0.9, 6.5, null], "900 K": [0.082, 0.79, 6.1, null]}}, "undoped_seebeck_coefficient_microvolt_per_K": {"900 K": -545}, "undoped_seebeck_coefficient_with_scattering_by_density_of_states_microvolt_per_K": {"900 K": -926}, "undoped_seebeck_coefficient_by_axis_microvolt_per_K": {"best conducting": {"900 K": -334}, "second": {"900 K": -716}, "third": {"900 K": -758}}, "undoped_conductivity_over_relaxation_time_1e18_per_ohm_m_s": {"900 K": 0.00019}, "undoped_conductivity_over_relaxation_time_by_axis_1e18_per_ohm_m_s": {"best conducting": {"900 K": 0.00027}, "second": {"900 K": 0.00017}, "third": {"900 K": 0.00014}}, "undoped_carriers_of_each_sign_per_cm3": {"900 K": 1500000000000000.0}, "fermi_level_above_the_conduction_band_bottom_eV": {"300 K": [-0.02, 0.07, 0.3, null], "600 K": [-0.1, 0.03, 0.28, null], "900 K": [-0.21, -0.02, 0.25, null]}, "conductivity_mass_in_electron_masses": {"300 K": [0.23, 0.24, 0.3, null], "600 K": [0.25, 0.26, 0.31, null], "900 K": [0.27, 0.28, 0.32, null]}, "seebeck_mass_in_electron_masses": {"300 K": [0.21, 0.22, 0.3, null], "600 K": [0.23, 0.24, 0.33, null], "900 K": [0.27, 0.28, 0.37, null]}, "highest_power_factor_over_relaxation_time_1e10_W_per_m_K2_s": {"300 K": 2.7, "600 K": 10, "900 K": 21}, "doping_at_that_power_factor_per_cm3": {"300 K": 4e+20, "600 K": 4e+20, "900 K": 4e+20}, "seebeck_coefficient_at_that_power_factor_microvolt_per_K": {"300 K": -32, "600 K": -60, "900 K": -85}, "with_a_coefficient_of_at_least_100_microvolt_per_K": {"highest_power_factor_over_relaxation_time_1e10_W_per_m_K2_s": {"300 K": 1.8, "600 K": 6.4, "900 K": 19}, "doping_at_that_power_factor_per_cm3": {"300 K": 1e+19, "600 K": 7e+19, "900 K": 3e+20}, "seebeck_coefficient_at_that_power_factor_microvolt_per_K": {"300 K": -117, "600 K": -100, "900 K": -101}}, "gap_of_these_bands_eV": 1.7}, "structure": {"cell": {"a": 7.997, "b": 7.938, "c": 6.551, "beta": 125.76}, "sites": [["Cu", "4b", 0, 0.2243, 0], ["Cd", "2a", 0.4897, 0, 0.4568], ["Si", "2a", 0.9613, 0, 0.4619], ["Te", "2a", 0.3454, 0, 0.7517], ["S", "2a", 0.8821, 0, 0.7249], ["S", "4b", 0.3495, 0.2834, 0.2149]], "relaxed_in": "r²SCAN", "starting_structure": "a calculated one from the Open Quantum Materials Database"}, "ground_state": {"method": "r²SCAN", "program": "dft", "energy_above_hull_meV_per_atom": 58, "magnetic_order": "none"}, "notes_on_the_results": {"notes": ["The bands are r²SCAN's, corrected by a fit to HSE06's own levels at 44 k-points. Near the edges the fit misses a point that is left out of it by about 5 meV, on average.", "The bands have a gap of 1.70 eV, against a gap of 1.02 eV in r²SCAN with spin–orbit coupling.", "Within 0.3 eV of their bottom, the conduction bands have minima at Γ (one valley).", "The undoped values hang on the gap, and the coefficient above all on the assumption that electrons and holes have the same relaxation time. At 900 K they hold only for a perfect crystal, since a real one's defects can outnumber so few carriers. At 900 K the coefficient can be tens of μV/K off, since the sums count no state over 18 kT from the Fermi level. At 300 and 600 K the gap is too wide for the sums to give them.", "A null Seebeck coefficient at one doping is where the Fermi level would lie over 0.5 eV beyond the gap, which wasn't calculated.", "The highest power factor is sought among the dopings of 10¹⁷ to 10²¹ per cm³ that give the coefficient the carriers' own sign, and leave the Fermi level within 0.5 eV of the gap. At 300, 600 and 900 K it is still rising at one of those limits. At 300, 600 and 900 K its coefficient is under 100 μV/K in size, so the carriers' own conduction of heat would leave a poor thermoelectric."]}, "run_times": {"this_property": ["r²SCAN+SOC single point with band energies, 8 runs (8 atoms, 60 k-points): from 11 s (bands at 5 k-points) to 38 s (bands at 132 k-points) on 16 vCPUs (AMD EPYC), summing to 3.2 min.", "Gaussian-process model of a hybrid's correction to the bands, 3 runs: 3 to 4 s each on 4 vCPUs (AMD EPYC), summing to 10 s.", "HSE06+SOC single point with band energies, 2 runs (8 atoms, 3×3×3 k-mesh, light settings): 84 s (bands at 15 k-points) and 1.9 min (bands at 19 k-points) on 16 vCPUs (AMD EPYC).", "BoltzTraP2, band interpolation and Boltzmann transport (8 atoms, 12 bands, 524 irreducible k-points): 44 s on 4 vCPUs (AMD EPYC).", "BoltzTraP2, band interpolation and search for valleys (8 atoms, 12 bands, 524 irreducible k-points): 42 s on 4 vCPUs (AMD EPYC).", "Together these used 1.9 vCPU-hours."]}}